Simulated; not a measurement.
{"formula": "W2N3", "space_group": "Cm", "property": "electric field gradients and quadrupole couplings", "method": {"name": "r²SCAN", "program": "dft", "known_error": "In our tests on 74 crystals, 83 quadrupole couplings of various elements lay typically 10% from the measured ones, and within 25% four times in five, though small ones can be far off."}, "notes": ["The gradients are for atoms at rest. Vzz is the tensor's principal value of largest size. A coupling is the size of eQVzz/h, for the isotope's tabulated quadrupole moment Q (Stone, IAEA, INDC(NDS)-0833, 2021). A site's number counts its element's sites in the structure's order.", "Spin–orbit coupling is left out, which can move the gradients at and beside W. In our tests it moved some heavy elements' by next to nothing, and Bi's in Bi₂Se₃ by over half.", "We haven't compared a gradient at W1, W2 and W3 with measurement, so the known error doesn't cover it."], "caution": "Some of these results are doubtful; see the notes after them.", "values": {"sites": {"W1": {"Vzz_1e21_V_per_m2": 8.15, "asymmetry": 0.64}, "W2": {"Vzz_1e21_V_per_m2": -7.41, "asymmetry": 0.14}, "W3": {"Vzz_1e21_V_per_m2": 4.91, "asymmetry": 0.68}, "N1": {"Vzz_1e21_V_per_m2": -1.73, "asymmetry": 0.91, "Vzz_axis": "towards a neighbouring W", "isotope": "14N", "quadrupole_coupling_size_MHz": 0.855, "highest_NQR_line_MHz": 0.834}, "N2": {"Vzz_1e21_V_per_m2": 1.89, "asymmetry": 0.29, "Vzz_axis": "at 31° to its shortest bond (to W)", "isotope": "14N", "quadrupole_coupling_size_MHz": 0.932, "highest_NQR_line_MHz": 0.767}, "N3": {"Vzz_1e21_V_per_m2": 1.31, "asymmetry": 0.94, "Vzz_axis": "at 87° to its shortest bond (to W)", "isotope": "14N", "quadrupole_coupling_size_MHz": 0.647, "highest_NQR_line_MHz": 0.637}, "N4": {"Vzz_1e21_V_per_m2": 2.21, "asymmetry": 0.05, "Vzz_axis": "at 30° to its shortest bond (to W)", "isotope": "14N", "quadrupole_coupling_size_MHz": 1.09, "highest_NQR_line_MHz": 0.834}}}, "structure": {"cell": {"a": 4.991, "b": 8.591, "c": 5.342, "beta": 108.34}, "sites": [["W", "2a", 0, 0, 0], ["W", "2a", 0.1854, 0, 0.5372], ["W", "4b", 0.015, 0.3315, 0.0245], ["N", "2a", 0.5833, 0, 0.7657], ["N", "2a", 0.7736, 0, 0.268], ["N", "4b", 0.0989, 0.1665, 0.763], ["N", "4b", 0.2547, 0.1581, 0.2658]], "relaxed_in": "r²SCAN", "starting_structure": "a calculated one from the Materials Project"}, "ground_state": {"method": "r²SCAN", "program": "dft", "energy_above_hull_meV_per_atom": 0, "magnetic_order": "none"}, "notes_on_the_results": {"notes": ["By Löwdin's projections, N1's p orbital along the axis of Vzz holds 1.41 electrons, and the two across it 1.34 each on average; N2's p orbital along the axis of Vzz holds 1.32 electrons, and the two across it 1.41 each on average; N4's p orbital along the axis of Vzz holds 1.31 electrons, and the two across it 1.41 each on average. These counts move charge from anions to cations, so they compare only between sites with like neighbours, and to about 0.03 electron. In our tests an imbalance of under 0.2 electron followed the gradient poorly.", "At W1, W2 and W3, a coarser mesh of k-points may change the gradient by up to a quarter, or by 0.04 × 10²¹ V/m² where it is small.", "Where the asymmetry is near 1, Vzz's sign and axis say little.", "The remaining notes are on the crystal's structure and ground state.", "The ground state's bands, in r²SCAN, touch or overlap only slightly, and that functional can close a real gap."]}, "run_times": {"this_property": ["r²SCAN single point with electric field gradients, 2 runs (10 atoms): 24 s (1,859 k-points) and 52 s (4,046 k-points) on 16 vCPUs (AMD EPYC).", "r²SCAN single point (10 atoms, 768 k-points): 15 s on 16 vCPUs (AMD EPYC).", "Together these used 24 vCPU-minutes."]}}